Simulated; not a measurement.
{"defect": "a vacancy of O", "place": "3.7 Å into the amorphous Al₂O₃ from interface 1, β-Ga₂O₃(-201) under amorphous Al₂O₃", "stack": "amorphous Al₂O₃ on β-Ga₂O₃(-201)", "series": ["the O vacancy in a stack of amorphous Al₂O₃ on β-Ga₂O₃(-201), by its depth at interface 1, β-Ga₂O₃(-201) under amorphous Al₂O₃"], "model": "The clean cell has 270 atoms and is 10.6 × 10.6 Å in the plane. It repeats 14 Å of β-Ga₂O₃ and 11 Å of amorphous Al₂O₃, with no vacuum. The periodic stack has 14 Å of β-Ga₂O₃(-201), at its own lattice, and 11 Å of amorphous Al₂O₃, with two abrupt interfaces and no hydrogen. The glass was melted and quenched between the crystal's faces, with springs to keep the crystal whole, on the learned potential NEP89, and then annealed on the learned potential PET-MAD, while a restraint kept the layers from polarising along the normal. This one was chosen from 8 that r²SCAN relaxed, by their energies, gaps, built-in fields and odd coordinations. r²SCAN aged it by keeping whichever of 350 local disturbances lowered it, and relaxed its atoms and its period. It keeps a mean in-plane tension of 4 GPa, the interfaces' own included. It is one model of many possible local structures. The Al₂O₃ has partly ordered, following the crystal, with its O in five planes, so it is no true glass, though its band edges are taken as the glass's.", "method": "Plane-wave PAW DFT in our DFT code, with waves that fade out about a cutoff of 510 eV and end at 561, the one k-point (¼, ¼, ¼) and 0.01 eV of Gaussian smearing. The meta-GGA r²SCAN and the screened hybrid HSE06 each relaxed all the atoms, at a fixed lattice. The learned potential PET-MAD, which knows no charge, relaxed 50 starts near this site and proposed 12 forms. Rough neutral single points, and then the relaxed states' orbitals, suggested which charges could be stable with the Fermi level between about 0.4 and 5.8 eV on HSE06's scale below. No charge past ±4 was tried, nor past ±2 in a cell that differs from the clean one only by an O atom or an added H. r²SCAN relaxed the likeliest forms, and some that were built by rule, with the charge +2, +1, 0, −1 or −2. In each charge that it held, it also relaxed any new form among the lowest two that another learned potential found from those forms and 32 or more distortions. That search had two rounds, whose starts and forms are counted together, repeats included. The second had more and other distortions, and handed up to twice as many forms to r²SCAN. HSE06 relaxed the lowest of them and further starts, with the charge +2, +1 or 0. Each charge's lowest state was then solved again, in every functional, with a free spin and a search for lower electronic states. A charge counts only if it stays at the defect. Its periodic images are removed by this study's own solution of Komsa and Pasquarello's model, with a Gaussian charge and a fitted dipole between layers of calculated permittivity, lined up at the far atoms. As a check, HSE06 relaxed each state again in a cell of twice the area, without that search. A layer's band edges are calculated apart, in the same functional on a k-mesh, and lined up by the potential at its inner atoms. They are the bulk material's, and lack a thin layer's confinement, though a monolayer's are those of the lone sheet. A crystal's have r²SCAN's shift from spin–orbit coupling, which nothing else has, and a glass's lie in the tails of its bands. No energy has vibrations or temperature.", "known_errors": "Against 10 measured levels of dangling bonds at Si and SiC under SiO₂, HSE06 was 0.58 eV off on average (28% of the gap). That failed our check, as it did no better between like cases than predicting no change. On Si its +1/0 levels were on average 0.31 eV too low (28%), and its 0/−1 levels 0.13 eV too high (12%). On SiC those of a C adatom over a second-layer C, which may not be the measured centre, were 2.01 eV too high (62%). Against 46 measured levels of main-group defects in bulk crystals, placed in the middle of such stacks' channels, HSE06 gave a value for 43, and was 0.13 eV off on average (7% of the gap). That missed our marks, but beat predicting no change between like cases. Against 24 measured levels of transition metals placed likewise, HSE06 was 0.18 eV off on average (13% of the gap). That passed our check. Against 9 measured levels in insulators, which are less surely assigned, HSE06 gave a value for 7, and was 0.54 eV off on average (8% of the insulator's calculated gap), mostly too low. That missed our marks, but beat predicting no change between like cases. Against 36 measured valence offsets at insulators, HSE06 was 0.73 eV off on average (36% of their size), mostly too low. That missed our marks, but beat predicting no change between like cases. HSE06's isotropic hyperfine couplings were a median of 22% from 9 measured ones. That missed our marks, but beat predicting no change between like cases. This stack's HSE06 barrier for holes from β-Ga₂O₃ into amorphous Al₂O₃, as a mean over its interfaces, is 0.77 eV (14% of the latter layer's calculated gap) under the median of 3 laboratories' measurements, which span 0.8 eV. A 4×4 k-mesh moved r²SCAN's formation energies of seven defects by up to 0.03 eV (about 1%) in a stack on Si that is 12 Å wide, and a Si vacancy's by 0.18 eV (about 5%) in one of 11 Å. The search for forms had one round unless the method says two, and it can miss a lower one, above all in a glass. After one round, a harder search put some charge over 0.1 eV lower in r²SCAN in 18 of 70 random defects, by 0.55 eV on average (19% of those formation energies) and up to 1.3. After two, a third round did so in 8 of 50 others, by 0.47 eV on average (23% of those formation energies) and up to 1.0. A state with fewer than two unpaired electrons had our DFT code's light search for lower electronic states, and its standard one lowered none of 180 such states. In 139 defects, VASP's r²SCAN levels on the same structures differed by 0.02 eV on average (0.8% of the first layer's HSE06 gap).", "notes": ["No vacancy was annealed. An ionic glass can close up around an ionised one, so charge +2 may reach lower forms, which would raise its levels. In two bulk cells of amorphous IGZO, anneals gained 0.5 to 0.9 eV, though much of that may have been the glass's own ageing.", "The defect may have further levels in its own layer's wider gap, since a charge whose orbital lies in the bands of β-Ga₂O₃ can't be kept on it here.", "In HSE06 the valence band of amorphous Al₂O₃ reaches into the gap of β-Ga₂O₃, to 0.68 eV, so a level or a Fermi level under that lies in that band.", "At a level outside the gap of β-Ga₂O₃, one of the two charges would in time give its carrier to those bands. It stays at the defect here, since this thin cell's gap is wider or its own atoms hold it."], "conventions": "Edges, levels and orbitals count from each functional's own valence edge of β-Ga₂O₃, where that layer comes nearest to the defect. A formation energy has the Fermi level there, and exchanges atoms with O₂ molecules. Atoms keep their numbers in the clean stack. The near atoms' places count from the defect's centre, with z across the layers. Each is at its periodic image nearest that, so a bond may cross the cell's edge. An IAO charge is an atom's charge in our DFT code's intrinsic atomic orbitals. A distortion includes any shift of whole layers against each other, which so small a cell can exaggerate.", "the_site_in_the_clean_stack_in_HSE06": {"atoms": [{"atom": "O246", "bonds_angstrom": ["Al 1.789", "Al 1.889", "Al 1.895"], "bond_angles_degrees": [112.1, 114.6, 131.5], "iao_charge": -0.88}], "distances_between_its_neighbours_angstrom": [3.05, 3.1, 3.45]}, "band_edges_eV": {"HSE06": {"β-Ga₂O₃": {"valence": 0.0, "conduction": 4.19}, "amorphous Al₂O₃": {"valence": 0.68, "conduction": 6.12}}, "HISS": {"β-Ga₂O₃": {"valence": 0.0, "conduction": 5.35}, "amorphous Al₂O₃": {"valence": 0.73, "conduction": 7.24}}, "TASK": {"β-Ga₂O₃": {"valence": 0.0, "conduction": 4.22}, "amorphous Al₂O₃": {"valence": 0.72, "conduction": 6.84}}, "r²SCAN": {"β-Ga₂O₃": {"valence": 0.0, "conduction": 3.02}, "amorphous Al₂O₃": {"valence": 0.66, "conduction": 5.04}}, "G₀W₀ from HSE06, in the bulk crystal, on HSE06's scale, with no like correction to the defect's levels": {"known_error": "G₀W₀'s edges aren't shown to be better than the hybrids'. It has no vertex terms or vibrations, its gap of Si is 1.41 eV, or 26% over the 1.12 measured at room temperature, and a start from r²SCAN made seven crystals' gaps 6 to 15% narrower.", "β-Ga₂O₃": {"valence": -1.09, "conduction": 4.38}}}, "lowest held charges as the Fermi level rises through the gap of β-Ga₂O₃": {"HSE06": ["+2"], "HISS": ["+2", "0"], "TASK": ["+2", "0"], "r²SCAN": ["+2"]}, "charge_transition_levels": [{"charges": "+2/+1", "eV": {"HSE06": 4.33, "HISS": 5.13, "TASK": 3.79, "r²SCAN": 3.38}, "against β-Ga₂O₃": {"over the conduction edge": ["HSE06", "r²SCAN"], "in the gap": ["HISS", "TASK"]}, "in_HSE06": {"both_charges_can_be_the_lowest": false, "mass_weighted_distortion_angstrom_root_u": 10.6, "note": "The two charges differ in their bonds, so the distortion and any relaxation energy include that rebonding, which may have a barrier.", "from the edges of β-Ga₂O₃, eV": {"over_valence": 4.33, "under_conduction": -0.13}, "from the edges of amorphous Al₂O₃, eV": {"over_valence": 3.65, "under_conduction": 1.79}, "at the fixed atoms of charge +1": {"vertical_level_eV": 1.81, "relaxation_energy_eV": 2.51}, "eV in a cell of twice the area": 4.21}}, {"charges": "+2/0", "eV": {"HSE06": 4.21, "HISS": 5.03, "TASK": 3.73, "r²SCAN": 3.33}, "against β-Ga₂O₃": {"over the conduction edge": ["HSE06", "r²SCAN"], "in the gap": ["HISS", "TASK"]}, "in_HSE06": {"both_charges_can_be_the_lowest": true, "mass_weighted_distortion_angstrom_root_u": 11.9, "note": "The two charges differ in their bonds, so the distortion and any relaxation energy include that rebonding, which may have a barrier.", "from the edges of β-Ga₂O₃, eV": {"over_valence": 4.21, "under_conduction": -0.01}, "from the edges of amorphous Al₂O₃, eV": {"over_valence": 3.53, "under_conduction": 1.91}, "eV in a cell of twice the area": 4.14}}, {"charges": "+1/0", "eV": {"HSE06": 4.08, "HISS": 4.94, "TASK": 3.66, "r²SCAN": 3.28}, "against β-Ga₂O₃": {"in the gap": ["HSE06", "HISS", "TASK"], "over the conduction edge": ["r²SCAN"]}, "in_HSE06": {"both_charges_can_be_the_lowest": false, "mass_weighted_distortion_angstrom_root_u": 3.2, "from the edges of β-Ga₂O₃, eV": {"over_valence": 4.08, "under_conduction": 0.11}, "from the edges of amorphous Al₂O₃, eV": {"over_valence": 3.41, "under_conduction": 2.03}, "at the fixed atoms of charge 0": {"vertical_level_eV": 2.52, "relaxation_energy_eV": 1.57}, "eV in a cell of twice the area": 4.06}}], "U = E(q+1) + E(q−1) − 2E(q), in eV, by q": {"+1": {"HSE06": -0.24, "HISS": -0.19, "TASK": -0.13, "r²SCAN": -0.1}}, "charge_states": [{"charge": "+2", "formation_energy_eV": {"HSE06": -1.7, "HISS": -2.86, "r²SCAN": 0.36}, "in_HSE06": {"net_spin_moment_mu_B": 0, "atoms": [{"atom": "Al163", "bonds_angstrom": {"O270": 1.728, "O260": 1.737, "O231": 1.741, "O259": 1.766}, "bond_angles_degrees": [93.0, 100.0, 110.9, 111.4, 113.0, 126.6], "iao_charge": 1.3, "iao_charge_in_the_clean_stack": 1.34}, {"atom": "Al193", "bonds_angstrom": {"O266": 1.833, "O264": 1.842, "O232": 1.905, "O221": 1.91, "O261": 1.996}, "iao_charge": 1.34, "iao_charge_in_the_clean_stack": 1.28}, {"atom": "Al183", "bonds_angstrom": {"O234": 1.769, "O243": 1.793, "O202": 1.819, "O200": 1.82}, "bond_angles_degrees": [89.4, 95.7, 98.1, 106.0, 114.8, 150.5], "iao_charge": 1.35, "iao_charge_in_the_clean_stack": 1.3}, {"atom": "Al151", "bonds_angstrom": {"O229": 1.73, "O218": 1.772, "O208": 1.775, "O257": 1.795}, "bond_angles_degrees": [91.2, 101.3, 110.0, 113.3, 116.7, 119.9], "iao_charge": 1.38, "iao_charge_in_the_clean_stack": 1.33}, {"atom": "O259", "bonds_angstrom": {"Al163": 1.766, "Al168": 1.772}, "bond_angles_degrees": [112.1], "iao_charge": -0.91, "iao_charge_in_the_clean_stack": -0.92}, {"atom": "Al164", "bonds_angstrom": {"O230": 1.76, "O257": 1.79, "O249": 1.809, "O222": 1.853}, "bond_angles_degrees": [95.3, 98.9, 107.0, 108.1, 111.5, 131.4], "iao_charge": 1.38, "iao_charge_in_the_clean_stack": 1.33}], "distances_across_the_defect_angstrom": {"Al193–Al183": 4.25, "Al163–Al183": 4.58, "Al163–Al193": 4.63}, "new_bonds_angstrom": {"Al163–O259": 1.77}, "broken_bonds_angstrom": {"Al151–O259": 2.87, "Al164–O259": 2.67}, "largest_move_of_a_host_atom_angstrom": {"within 5 Å": 1.54, "beyond": 0.91}, "included_correction_for_periodic_images_eV": 0.24, "near_atoms_angstrom": {"Al193": [-1.05, 1.2, -1.55], "Al183": [1.95, 0.16, 1.27], "O221": [-1.27, -0.58, -2.2], "O232": [-2.51, 0.77, -0.4], "O200": [2.7, -0.4, -0.29], "O260": [-1.72, -0.41, 2.1], "O202": [1.41, -1.46, 1.89], "O264": [0.61, 1.47, -2.29], "O234": [1.05, 1.36, 2.2], "O261": [-0.65, 2.88, -0.55], "Al190": [-2.58, 1.02, 1.37], "O256": [1.43, -1.25, -2.54], "O269": [2.28, 2.26, -0.26], "Al163": [-2.05, -2.05, 1.6], "O250": [1.16, -3.05, -0.51], "O231": [-2.61, -2.09, -0.04], "O270": [-0.88, -3.29, 1.33], "O266": [-2.15, 2.27, -2.55], "O243": [3.48, 0.77, 1.99], "O259": [-3.15, -2.89, 2.69], "Al168": [-4.18, -1.78, 3.6], "O230": [-2.45, 5.15, 1.46], "O249": [-4.71, 3.73, 1.93], "O222": [4.87, -4.26, 2.35], "Al164": [-3.89, 5.25, 2.47], "O208": [-2.12, -3.49, 5.79], "O257": [-3.49, 5.04, 4.2], "O218": [-4.92, -2.85, 4.85], "Al151": [-3.71, -4.08, 5.25], "O229": [-4.03, -4.75, 6.81]}}, "change of HSE06's formation energy in a cell of twice the area, eV": 0.14, "higher_forms_without_the_electronic_search": {"r²SCAN": [{"eV_higher": 0.54, "net_spin_moment_mu_B": 0, "new_bonds_angstrom": {"O139–Al185": 2.13, "Al155–O259": 2.14, "Al162–O259": 2.28, "Al163–O245": 1.95, "Al163–O259": 1.98}, "broken_bonds_angstrom": {"Ga4–O199": 2.46, "Al151–O259": 3.2, "Al158–O245": 3.09}}, {"eV_higher": 0.6, "net_spin_moment_mu_B": 0, "new_bonds_angstrom": {"Al163–O232": 1.91}, "broken_bonds_angstrom": {"Al194–O232": 3.23}}, {"eV_higher": 0.77, "net_spin_moment_mu_B": 0, "new_bonds_angstrom": {"O136–Al193": 1.9, "Al163–O259": 1.79, "Al165–O232": 1.93}, "broken_bonds_angstrom": {"Al151–O259": 2.8, "Al164–O259": 2.55, "Al193–O232": 3.15, "Al193–O261": 3.18}}, {"eV_higher": 0.92, "net_spin_moment_mu_B": 0}]}}, {"charge": "+1", "formation_energy_eV": {"HSE06": 2.63, "HISS": 2.26, "r²SCAN": 3.74}, "in_HSE06": {"net_spin_moment_mu_B": 1, "atoms": [{"atom": "Al163", "bonds_angstrom": {"O231": 1.731, "O260": 1.756, "O270": 1.791}, "bond_angles_degrees": [89.0, 107.6, 109.7], "iao_charge": 1.05, "iao_charge_in_the_clean_stack": 1.34}, {"atom": "Al193", "bonds_angstrom": {"O264": 1.85, "O266": 1.85, "O232": 1.895, "O221": 1.951, "O261": 2.042}, "iao_charge": 1.26, "iao_charge_in_the_clean_stack": 1.28}, {"atom": "Al183", "bonds_angstrom": {"O234": 1.77, "O243": 1.814, "O200": 1.824, "O202": 1.828}, "bond_angles_degrees": [88.9, 93.3, 100.6, 106.6, 108.9, 150.3], "iao_charge": 1.28, "iao_charge_in_the_clean_stack": 1.3}], "distances_across_the_defect_angstrom": {"Al163–Al193": 3.4, "Al163–Al183": 3.44, "Al193–Al183": 4.18}, "largest_move_of_a_host_atom_angstrom": {"within 5 Å": 0.43, "beyond": 0.13}, "hirshfeld_spins": {"Al163": 0.41, "Al183": 0.1, "Al193": 0.1}, "hyperfine_couplings_MHz": [{"atom": "Al163", "isotope": "Al-27", "isotropic": 699.9, "principal_values": [664.2, 664.6, 770.8]}, {"atom": "O260", "isotope": "O-17", "isotropic": -44.7, "principal_values": [-58.4, -38.0, -37.7]}, {"atom": "O202", "isotope": "O-17", "isotropic": -37.6, "principal_values": [-47.2, -32.9, -32.8]}, {"atom": "Al193", "isotope": "Al-27", "isotropic": 30.7, "principal_values": [27.1, 27.4, 37.6]}], "localised_orbitals": [{"eV": 2.62, "spin": "up", "filling": 1.0, "share_on_the_near_atoms": 0.94, "largest_shares": {"Al163": 0.43, "Al193": 0.08, "Al183": 0.08}}, {"eV": 5.05, "spin": "down", "filling": 0.0, "share_on_the_near_atoms": 0.62, "largest_shares": {"Al163": 0.23, "Al193": 0.07, "Al183": 0.06}}], "included_correction_for_periodic_images_eV": 0.1, "near_atoms_angstrom": {"Al163": [-1.11, -1.35, 0.67], "Al193": [-1.02, 1.27, -1.49], "Al183": [1.94, 0.13, 1.23], "O260": [-1.74, -0.38, 1.99], "O232": [-2.51, 0.9, -0.39], "O221": [-1.29, -0.47, -2.33], "O234": [1.07, 1.34, 2.2], "O200": [2.76, -0.36, -0.32], "O264": [0.64, 1.57, -2.27], "O202": [1.49, -1.5, 1.91], "O261": [-0.64, 3.02, -0.51], "O231": [-2.43, -1.96, -0.28], "O256": [1.44, -1.18, -2.55], "Al190": [-2.63, 1.07, 1.39], "O250": [1.18, -3.0, -0.5], "O269": [2.32, 2.33, -0.26], "O270": [-0.84, -3.01, 1.3], "O266": [-2.11, 2.36, -2.52], "O243": [3.48, 0.68, 2.0]}}, "change of HSE06's formation energy in a cell of twice the area, eV": 0.03}, {"charge": "0", "formation_energy_eV": {"HSE06": 6.71, "HISS": 7.2, "r²SCAN": 7.02}, "in_HSE06": {"net_spin_moment_mu_B": 0, "atoms": [{"atom": "Al163", "bonds_angstrom": {"O231": 1.783, "O260": 1.807, "O270": 1.88}, "bond_angles_degrees": [82.5, 99.0, 103.4], "iao_charge": 0.85, "iao_charge_in_the_clean_stack": 1.34}, {"atom": "Al193", "bonds_angstrom": {"O264": 1.888, "O232": 1.932, "O266": 1.968, "O221": 1.996, "O261": 2.104}, "iao_charge": 1.11, "iao_charge_in_the_clean_stack": 1.28}, {"atom": "Al183", "bonds_angstrom": {"O234": 1.794, "O202": 1.859, "O200": 1.868, "O243": 1.949}, "bond_angles_degrees": [83.3, 86.3, 98.1, 98.8, 106.5, 154.5], "iao_charge": 1.16, "iao_charge_in_the_clean_stack": 1.3}], "distances_across_the_defect_angstrom": {"Al163–Al193": 3.02, "Al163–Al183": 3.09, "Al193–Al183": 3.74}, "largest_move_of_a_host_atom_angstrom": {"within 5 Å": 0.17, "beyond": 0.06}, "localised_orbitals": [{"eV": 3.18, "spin": "both", "filling": 1.0, "share_on_the_near_atoms": 0.94, "largest_shares": {"Al163": 0.34, "Al193": 0.14, "Al183": 0.13}}], "included_correction_for_periodic_images_eV": 0.0, "near_atoms_angstrom": {"Al163": [-1.01, -1.18, 0.57], "Al193": [-0.93, 1.15, -1.34], "Al183": [1.72, 0.16, 1.1], "O260": [-1.81, -0.39, 1.99], "O232": [-2.58, 0.92, -0.37], "O221": [-1.31, -0.49, -2.4], "O234": [1.01, 1.36, 2.22], "O200": [2.77, -0.38, -0.35], "O264": [0.66, 1.57, -2.28], "O202": [1.51, -1.5, 1.91], "O231": [-2.37, -1.92, -0.3], "O261": [-0.62, 3.04, -0.46], "O256": [1.46, -1.2, -2.57], "Al190": [-2.67, 1.07, 1.41], "O269": [2.32, 2.31, -0.26], "O270": [-0.83, -2.92, 1.27], "O250": [1.2, -3.02, -0.51], "O266": [-2.06, 2.31, -2.46], "O243": [3.39, 0.69, 1.95]}}, "change of HSE06's formation energy in a cell of twice the area, eV": 0.01}], "to_add_to_HSE06's_formation_energies_eV": {"with O from amorphous Al₂O₃ that is in equilibrium with the element Al": -5.0}, "charges_tried_and_not_held": {"r²SCAN": {"−1": "an electron lay in the stack's own empty states, wholly or in part", "−2": "an electron lay in the stack's own empty states, wholly or in part"}}, "agreement_of_the_functionals": {"formation_energies_of_one_sign": "2 of 3"}, "run_times": ["r²SCAN relaxation in our DFT code, 11 runs (269 to 270 atoms): 60 to 414 s each on 16 vCPUs (AMD EPYC, Intel Xeon, Intel Xeon 6975P-C).", "search of the defect's forms with the learned potential PET-MAD, 2 runs (269 atoms): 244 to 270 s each on 16 vCPUs (AMD EPYC, Intel Xeon).", "r²SCAN single point with a search for lower states in our DFT code (270 atoms): 108 s on 16 vCPUs (AMD EPYC).", "r²SCAN rough single points on the proposed forms in our DFT code, 4 runs (269 atoms): 60 to 155 s each on 16 vCPUs (AMD EPYC, AMD EPYC 9755, Intel Xeon).", "relaxations with a learned potential, and not DFT, 6 runs (269 atoms): 5 to 19 s each on one shared H100.", "r²SCAN relaxation in our DFT code, 4 runs (269 to 270 atoms): 11 to 13 s each on one H100.", "r²SCAN single point with a search for lower states in our DFT code, 3 runs (269 atoms): 12 to 14 s each on one H100.", "HSE06 relaxation in our DFT code (270 atoms): 278 s on 16 vCPUs (AMD EPYC).", "HSE06 single point with a search for lower states in our DFT code (270 atoms): 558 s on 32 vCPUs (AMD EPYC).", "HSE06 relaxation in our DFT code, 7 runs (269 to 540 atoms): 14 to 64 s each on one H100.", "HSE06 single point with a search for lower states in our DFT code, 5 runs (269 atoms): 35 to 39 s each on one H100.", "HISS single point with a search for lower states in our DFT code, 3 runs (269 atoms): 49 to 51 s each on one H100.", "HISS single point with a search for lower states in our DFT code (270 atoms): 734 s on 32 vCPUs (AMD EPYC).", "TASK single point with a search for lower states in our DFT code, 3 runs (269 atoms): 12 to 14 s each on one H100.", "TASK single point with a search for lower states in our DFT code (270 atoms): 107 s on 16 vCPUs (AMD EPYC)."]}